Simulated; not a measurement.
{"formula": "Sc2SeS2", "space_group": "Immm", "property": "point defect", "of": {"defect": "Se vacancy"}, "method": {"name": "HSE06 supercell at one k-point, with the atoms held where r²SCAN left them after a search in PBEsol, and corrected for its size", "program": "VASP 6.6.1, with our DFT code for the band gap and the permittivities, and pydefect 0.10.1 for the correction", "known_error": "Seven anion vacancies' levels were 0.5 eV from measured ones on average."}, "notes": ["Charges from +2 to 0 were calculated, in a supercell of 50 atoms whose images lie 10.9 Å apart. There, at one mean-value k-point, away from Γ, VASP relaxed five defect structures with PBEsol, and then, with r²SCAN, the best at each charge that the defect held. A relaxation stops, often at its first step in the second functional, once it is predicted to gain under 4 meV more in the first or 8 meV in the second, and that gain is counted. One that runs out of steps may have up to 50 meV left. The size correction (after Kumagai and Oba) uses a static permittivity of 15 to 22 by axis.", "The remaining notes are on the crystal's structure and ground state.", "The gap in r²SCAN is typically 20 to 30% too narrow, by our tests."], "caution": "Some of these results are doubtful; see the notes after them.", "structure": {"cell": {"a": 3.765, "b": 5.112, "c": 11.86}, "sites": [["Sc", "4i", 0, 0, 0.1631], ["Se", "2b", 0, 0.5, 0.5], ["S", "4j", 0.5, 0, 0.3098]], "relaxed_in": "r²SCAN", "starting_structure": "a calculated one, made by putting other elements into a structure from the Materials Project or the Crystallography Open Database and relaxing it with the learned potential PET-OMat"}, "values": {"host_band_gap_eV": 2.13, "stable_charges": [2, 1, 0], "further_charges_may_be_stable": true, "transition_levels": [{"charges": "+2/+1", "above_valence_band_eV": null, "below_conduction_band_eV": null}, {"charges": "+1/0", "above_valence_band_eV": null, "below_conduction_band_eV": null}]}, "ground_state": {"method": "r²SCAN", "program": "our DFT code", "energy_above_hull_meV_per_atom": 13, "magnetic_order": "none"}, "notes_on_the_results": {"notes": ["VASP then ran HSE06 on three of the defect's structures and on the perfect cell, with the atoms held. Those are the states that were stable in r²SCAN or might become so, and the hybrid hasn't tested any other charge. The valence-band top is the perfect cell's highest level, moved by r²SCAN's step from its k-point to the true top, and the gap of 2.1 eV is HSE06's by our DFT code.", "A carrier is widely spread in the hybrid. In so small a cell its exchange with itself and the size correction then make its level too deep, so that isn't settled.", "As the Fermi level rises through the gap, the defect's charge goes from +2 to +1, then 0. (+2/+1) isn't settled, and came out 1.80 eV above the valence-band top and 0.33 eV below the conduction-band bottom. (+1/0) isn't settled: at a charge of 0, a further electron may well be held like the one before it, but this method can't show by how much. It isn't known whether the defect can turn negative.", "Counting from the valence-band top, the study from r²SCAN's energies, in the same gap, has (+2/+1) at 1.90 eV; (+1/0) not settled.", "At a charge of +2, its 4 nearest Sc (at first 2.70 Å away) move about 0.3 Å outwards. At a charge of +1, with one unpaired electron and 78% of the atoms' spin on eight Sc, its 4 nearest Sc (at first 2.70 Å away) move about 0.2 Å outwards.", "At a charge of +1 a carrier has a wide orbital, which in so small a cell gains up to 0.11 eV too much by exchange with itself, so it may be bound that much less.", "These further numbers aren't settled. By HSE06's own states, at +2, +1 and 0, (+1/0) lies 0.15 eV inside the conduction band. The energy of so spread an electron depends on the cell. At its one k-point, the perfect crystal's lowest empty level lies 0.46 eV above the conduction-band bottom, and the electron gains up to 0.11 eV by exchange with itself.", "The study in r²SCAN has these doubts, which the hybrid hasn't tested. With the Fermi level at the conduction-band bottom, S on Se's site and a distant vacancy of S together cost 0.7 eV less, so there this vacancy may turn into such a pair."]}, "run_times": {"this_property": ["Our DFT code, r²SCAN single point (5 atoms, 72 k-points): 5 s on 4 vCPUs (AMD EPYC).", "Our DFT code, HSE06 single point with band energies (5 atoms, 72 k-points, bands at 3 k-points): 80 s on 16 vCPUs (AMD EPYC).", "Our DFT code, r²SCAN single point with band energies (5 atoms, 243 k-points, bands at 4 k-points): 9 s on 4 vCPUs (AMD EPYC).", "Our DFT code, r²SCAN DFPT Γ-point phonons, permittivity and Born charges with their ground state (5 atoms, 144 k-points, further k-points of its own for the field's response): 17 s on 16 vCPUs (AMD EPYC).", "pydefect, finite-size charge corrections, 7 runs: 2 to 3 s each on 4 vCPUs, summing to 16 s.", "Its runs, timed or not, include those on the perfect crystal, and the semilocal search for the defect's structures."]}}